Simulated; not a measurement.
{"formula": "Mg13In3", "space_group": "Amm2", "property": "relaxed structure and formation energy", "method": {"name": "r²SCAN", "program": "dft", "known_error": "On alloys and other crystals with few anions or none in our tests, it missed measured formation enthalpies by 0.05 eV per atom and volumes by 1.5% on average. Its competing phases and elements may have used any of our builds. Put on one zero, their energies agreed within 0.13 meV per atom in nine of ten, but about one magnetic run in fifty ended in another state."}, "notes": ["A learned potential took the relaxation's first steps, and DFT finished it. No distortion of lower symmetry was looked for, except any that an order of spins or orbitals brings, so the crystal may be unstable against one.", "The hull is built from a list of measured and predicted phases of these elements, in the same method. Most of those were relaxed by a learned potential and then loosely by DFT, which in a few left the potential's cell as it was.", "The states at the Fermi level are averaged over about 0.1 eV.", "A label such as Mg1 counts that element's sites, in the structure's order.", "The formation energy is relative to hcp Mg and tetragonal In.", "Our list of phases has no other structure of this formula, so none was compared."], "values": {"formation_energy_eV_per_atom": -0.046, "energy_above_hull_meV_per_atom": 37, "cohesive_energy_eV_per_atom": 1.89, "band_gap_eV": 0.0, "states_at_fermi_level_per_eV_per_atom": 0.34, "unenhanced_sommerfeld_coefficient_mJ_per_K2_per_mol_of_atoms": 0.81, "density_g_per_cm3": 3.02, "volume_Å3_per_atom": 22.69, "magnetic_order": "none", "dimensions_of_bonding": 3, "is_polar": true, "nearest_neighbours_Å": {"Mg–In": 3.11, "Mg–Mg": 3.14}, "neighbours": {"Mg1, Mg3, Mg5 and Mg7": "10 Mg at 3.14 to 3.23 Å and 2 In at 3.14 to 3.19 Å [anticuboctahedron]", "Mg2": "8 Mg (4 at 3.16 and 4 at 3.18 Å) and 4 In (2 at 3.20 and 2 at 3.22 Å) [anticuboctahedron]", "Mg4": "1 In at 3.11 Å and 11 Mg at 3.14 to 3.26 Å [anticuboctahedron]", "Mg6": "3 In (1 at 3.12 and 2 at 3.15 Å) and 9 Mg (3 at 3.17, 4 at 3.18 and 2 at 3.22 Å) [anticuboctahedron]", "In1": "10 Mg at 3.11 to 3.22 Å and 2 In at 3.30 Å [anticuboctahedron]", "In2": "9 Mg at 3.14 to 3.20 Å and 3 In (1 at 3.21, 1 at 3.23 and 1 at 3.30 Å) [anticuboctahedron]"}, "lowest_mixture_of_other_formulas": [{"formula": "Mg3In", "space_group": "Pm-3m", "share_of_atoms": 0.75, "formation_energy_eV_per_atom": -0.111, "structure_is_from": "the Materials Project"}, {"formula": "Mg", "share_of_atoms": 0.25}], "energy_above_that_mixture_meV_per_atom": 37}, "structure": {"cell": {"a": 6.431, "b": 10.289, "c": 10.972}, "sites": [["Mg", "2a", 0, 0, 0.0001], ["Mg", "2a", 0, 0, 0.4984], ["Mg", "2b", 0.5, 0, 0], ["Mg", "4c", 0.2469, 0, 0.2475], ["Mg", "4d", 0, 0.2508, 0.3294], ["Mg", "4e", 0.5, 0.251, 0.3302], ["Mg", "8f", 0.2511, 0.2507, 0.0805], ["In", "2b", 0.5, 0, 0.4892], ["In", "4c", 0.2492, 0, 0.7511]], "relaxed_in": "r²SCAN", "before_relaxation": {"source": "a calculated one from the Alexandria database", "space_group": "Amm2", "cell": {"a": 6.408, "b": 10.4, "c": 11.12}, "sites": [["Mg", "2a", 0, 0, 0], ["Mg", "2a", 0, 0, 0.4968], ["Mg", "2b", 0.5, 0, 0.0014], ["Mg", "4c", 0.2455, 0, 0.2465], ["Mg", "4d", 0, 0.2485, 0.3322], ["Mg", "4e", 0.5, 0.2491, 0.3314], ["Mg", "8f", 0.2499, 0.2488, 0.0821], ["In", "2b", 0.5, 0, 0.4878], ["In", "4c", 0.249, 0, 0.7524]]}}, "notes_on_the_results": {"notes": ["The relaxed crystal is itself among the listed phases, one from Alexandria.", "No moments survive from a start with parallel spins."]}, "run_times": {"relaxation_and_ground_state": ["The learned potential PET-MAD, first guess at the structure, which DFT may not use (16 atoms): 13 s on 4 vCPUs (AMD EPYC).", "r²SCAN single point, 2 runs (16 atoms): 15 s (96 k-points, light settings) and 23 s (24 k-points, spin-polarised) on 4 vCPUs (AMD EPYC).", "r²SCAN single point, 2 runs (16 atoms): 12 s (96 k-points, spin-polarised, light settings) and 14 s (250 k-points) on 16 vCPUs (AMD EPYC).", "r²SCAN relaxation, 2 runs (16 atoms): 16 s (108 k-points, 6 steps) and 31 s (250 k-points, 7 steps) on 16 vCPUs (AMD EPYC).", "r²SCAN single point with band energies (16 atoms, 120 k-points, bands at 123 k-points): 26 s on 16 vCPUs (AMD EPYC).", "Together these used 30 vCPU-minutes."]}}